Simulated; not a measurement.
{"material": "amorphous Hf₅₈Cu₄₂", "nominal_atomic_percent": {"Cu": 42.0, "Hf": 58.0}, "how_its_cells_were_made": "The learned potential PET-MAD-S 1.6 cooled 6 melts of about 100 atoms (starting temperature 2100 to 2500 K) at 17 to 20 K/ps, with its pressure corrected to DFT's, to 45% of their starting temperature, and then to 300 K in a few ps. VASP, in r²SCAN at one k-point, without spin, then relaxed each glass's atoms and volume at 0 K. So fast a quench leaves more disorder than a real glass has, and the composition may really crystallise or unmix.", "cell": "Number 1 of 6. One cell's values scatter about the glass's.", "atoms_in_the_cell": {"Cu": 42, "Hf": 58}, "structure": {"method": "A learned potential's quench, relaxed in r²SCAN by VASP.", "cubic_cell_side_angstrom": 12.092, "positions_angstrom": {"Cu": [[10.05, 6.19, 1.5], [2.9, 1.52, 9.45], [5.98, 9.2, 4.75], [10.58, 2.33, 4.58], [4.36, 10.91, 4.48], [1.44, 8.96, 10.29], [3.09, 0.86, 3.8], [8.93, 4.5, 11.9], [5.08, 2.36, 0.67], [8.14, 10.48, 7.41], [1.93, 5.35, 0.91], [8.48, 5.36, 3.26], [9.49, 8.63, 1.47], [11.39, 7.42, 9.58], [0.83, 10.83, 0.51], [5.27, 11.78, 0.41], [4.11, 11.5, 8.66], [2.97, 1.17, 0.38], [6.32, 2.08, 6.42], [9.37, 3.91, 7.22], [4.92, 2.89, 8.4], [11.56, 0.56, 6.14], [10.14, 3.87, 9.78], [2.78, 10.13, 7.18], [7.45, 8.6, 2.9], [0.7, 3.91, 3.15], [9.2, 7.09, 11.44], [10.45, 11.23, 7.99], [8.97, 10.43, 3.21], [6.29, 10.87, 2.57], [6.54, 0.31, 7.98], [11.08, 0.06, 3.7], [11.72, 3.07, 6.68], [7.85, 3.27, 1.68], [5.32, 10.26, 6.93], [8.13, 8.92, 5.46], [0.61, 3.44, 10.08], [4.27, 5.92, 6.57], [2.29, 8.8, 3.45], [0.81, 3.16, 0.59], [8.46, 6.0, 5.94], [0.95, 1.2, 11.01]], "Hf": [[2.2, 8.4, 0.84], [0.33, 9.46, 7.95], [4.74, 9.22, 11.92], [11.06, 1.69, 8.79], [10.39, 10.35, 5.5], [6.41, 4.13, 11.25], [11.9, 9.7, 2.74], [8.77, 12.03, 9.98], [8.75, 5.96, 9.1], [7.35, 6.55, 1.17], [4.45, 3.74, 5.08], [6.71, 4.62, 7.27], [3.12, 3.56, 11.09], [9.0, 1.21, 6.58], [9.21, 9.13, 9.62], [0.69, 0.95, 1.96], [4.88, 8.31, 2.51], [8.72, 1.0, 3.06], [6.59, 7.84, 7.46], [0.36, 8.01, 5.23], [4.0, 0.81, 6.43], [4.41, 6.09, 0.17], [3.74, 8.27, 5.55], [3.01, 3.13, 2.33], [5.67, 4.39, 2.42], [9.74, 7.65, 3.89], [11.62, 11.13, 10.38], [6.96, 11.65, 5.19], [10.39, 2.01, 11.65], [3.28, 11.04, 2.02], [3.34, 6.04, 3.33], [3.95, 8.49, 9.11], [2.35, 3.64, 7.83], [7.55, 1.15, 0.27], [7.93, 2.52, 9.24], [1.89, 6.32, 10.38], [1.36, 0.23, 7.87], [1.58, 5.18, 5.42], [10.7, 5.02, 5.01], [11.49, 5.21, 11.63], [6.26, 6.42, 4.56], [1.97, 6.96, 7.63], [2.77, 11.15, 10.86], [5.3, 1.15, 10.34], [1.39, 2.11, 5.13], [7.69, 3.35, 4.62], [10.1, 11.45, 0.87], [11.47, 8.43, 12.04], [10.09, 7.71, 7.02], [7.6, 9.96, 0.28], [6.52, 7.46, 10.41], [6.31, 10.29, 9.62], [4.55, 5.5, 9.2], [1.52, 10.98, 5.0], [10.44, 3.59, 2.16], [11.73, 5.24, 8.16], [0.3, 6.6, 2.56], [5.57, 1.39, 3.18]]}}, "density": {"method": "The volume that VASP's r²SCAN gave after the learned potential's quench.", "known_error": "Against 31 measured amorphous metals it was 3% high on average, and its root-mean-square error in a change was 9%.", "g_per_cm3": 12.2}, "resistivity": {"method": "Calculated by the Kubo–Greenwood formula, in r²SCAN without spin, by our plane-wave PAW DFT code, at 500 eV on a shifted 3×3×3 mesh. The formula's delta function is broadened to a half-width of 0.1 eV at 1/e of its height. The conductivity is averaged over the axes. The structure is VASP's relaxed one, with no thermal motion, so the temperature enters only by the Fermi function. Spin–orbit coupling, localisation beyond the cell, and a real sample's impurities, voids and surfaces are left out.", "known_error": "It narrowly missed our bar on 93 measured amorphous metals with under 40% of Mn, Fe and Co. It was about 10% low on average, and the root-mean-square error of the logarithm was 26% (32% among films), against 53% for one constant. By a split made afterwards, the 71 that are based on transition metals give 21% against 28%, with 83% of clearly different pairs in the right order, where our bar is 85%. All ten that measure over 300 µΩ cm came out at 0.4 to 0.7 of that. Only one of the 93 held nitrogen, and none was a boride or phosphide of an early transition metal.", "cautions": ["Some of these results are doubtful; see the notes after them."], "at_300_k_microohm_cm": 187.0, "at_other_broadenings_microohm_cm": {"0.05 eV": 198.0, "0.2 eV": 182.0, "0.4 eV": 176.0}, "notes_on_the_results": {"cautions": ["In this cell, the program found no broadening at which the conductivity is level at 300 K.", "Among the checked alloys that were calculated at 100 to 200 µΩ cm, one constant did as well as this method (22%), so a small difference from another such alloy may not be real."]}}, "density_of_states": {"method": "Our sums over the same levels, in r²SCAN without spin, by our plane-wave PAW DFT code, each broadened by exp(−x²/s²) with s = 0.15 eV, and counting both spins.", "known_error": "It wasn't checked against measurements. A measured Sommerfeld coefficient is larger than the bare one, by the electrons' coupling to vibrations and spins.", "at_the_fermi_level_per_ev_and_atom": 0.79}, "run_times": ["r²SCAN ground state and Kubo–Greenwood sums in our DFT code (100 atoms): 659 s on 16 vCPUs (AMD EPYC)."]}